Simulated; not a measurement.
{"formula": "MnSe2", "space_group": "Cmce", "property": "orbital make-up of the electronic states", "method": {"name": "r²SCAN+rVV10, with Löwdin's projections of the states", "program": "our DFT code", "known_error": "In our tests on 61 crystals, our DFT code and VASP agreed within 0.05 eV on a centre and 1 point on a share nine times in ten, but another choice of orbitals often changes a share by 10 to 60% of itself, and typically moves a centre by 0.1 eV, or by 0.3 for an early metal's d and 0.7 for a metal's p."}, "notes": ["Our DFT code projects the states on free atoms' orbitals, made orthogonal by Löwdin's method, and our own script averages over energy, so counts and shares are approximate.", "A shell's centre is the mean energy of the middle 80% of its filled states, over all its element's atoms, and its marks are the means around their 10% and 90% points. Its count includes its share of the bonds, so a formally empty shell has one too.", "Energies are from the Fermi level, and states are counted down to −12 eV, or −17 for Se 4p. A shell may have gaps between its marks, so its centre is a mean and needn't be a level. Weight in a distant band can pull a mark far out, and the centre too.", "Densities of states are of both spins, and are converged to about 5%, except beside narrow peaks and in dips. Those at the Fermi level are averaged over about 0.1 eV, so beside a steep edge they take in its tail.", "The rest of the states lies in shells that aren't named, such as most elements' outer s, or in no orbital, as between the atoms. Most metals' empty p shells aren't projected on, so their neighbours' counts and shares take in part of that weight.", "These states are calculated without spin–orbit coupling, which would split Se 4p.", "The remaining notes are on the crystal's structure and ground state.", "Without a U, r²SCAN+rVV10 can turn an insulating sulfide or selenide with moments into a metal, as r²SCAN did GaV₄S₈ in our tests, though most such metals had no gap in HSE06 either.", "r²SCAN+rVV10 can give a metal moments that are too large, or that the real one lacks, and can choose the wrong order.", "r²SCAN's large moments on Mn made several metals' volumes over 5% too large in our tests."], "structure": {"cell": {"a": 3.573, "b": 6.135, "c": 11.719}, "sites": [["Mn", "4a", 0, 0, 0], ["Se", "8f", 0, 0.1664, 0.381]], "relaxed_in": "r²SCAN+rVV10", "starting_structure": "a calculated one from the Alexandria database"}, "values": {"filled_shells": {"Mn 3d": {"electrons_per_atom": 5.3, "centre_eV": -3.68, "lower_mark_eV": -5.0, "upper_mark_eV": -2.2}, "Se 4p": {"electrons_per_atom": 4.5, "centre_eV": -3.24, "lower_mark_eV": -5.3, "upper_mark_eV": -1.1}}, "states_at_the_fermi_level_per_eV_per_atom": 0.26, "mean_states_per_eV_per_atom_in_ranges_from_the_fermi_level": {"−1.5 to 0 eV": 0.34, "−0.3 to 0 eV": 0.23, "0 to 0.3 eV": 0.29, "0 to 1.5 eV": 0.74}, "shares_at_the_fermi_level_percent": {"Se 4p": 75, "Mn 3d": 21, "the rest": 4}, "states_at_the_fermi_level_per_eV_per_atom_of_its_element": {"Mn 3d": 0.17, "Se 4p": 0.3}}, "ground_state": {"method": "r²SCAN+rVV10", "program": "our DFT code", "energy_above_hull_meV_per_atom": 7, "magnetic_order": "ferromagnetic"}, "notes_on_the_results": {"notes": ["Within 1.5 eV of the Fermi level the density of states, per eV and atom and averaged over about 0.1 eV, is highest (1.51) at the upper end of that range. Within 1.5 eV of the Fermi level it is lowest (0.21) at −0.25 eV.", "The remaining notes are on the crystal's structure and ground state.", "The crystal lies 7 meV per atom above another structure of this formula, one built by analogy with a form of VSe₂, in space group P-3m1."]}, "run_times": {"this_property": ["Our DFT code, r²SCAN+rVV10 single point with density of states (6 atoms, 432 k-points, 2,646-point k-mesh for the density of states, spin-polarised): 52 s on 16 vCPUs (Intel Xeon)."]}}